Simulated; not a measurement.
{"material": "ZrO2 with Ga on 6.25% of the cation sites and F on 3.12% of the anion sites, stress-free", "series": ["Fluorite oxides with 2 Ga on cation sites and 2 F on anion sites, in a cell of 32 formula units, stress-free: the host changes", "ZrO2 with 2 X on cation sites and 2 F on anion sites, in a cell of 32 formula units, stress-free: the element X changes", "ZrO2 with n Ga on cation sites and n F on anion sites, in a cell of 32 formula units, stress-free: the number n changes"], "method": "Plane-wave PAW DFT in our DFT code, with static nuclei, in a neutral periodic cell of 32 formula units, Zr30Ga2O62F2. Structures were searched with the learned potential PET-MAD, which also proposed the steps, and relaxed on r²SCAN+rVV10's forces at the k-point (¼, ¼, ¼). Values in r²SCAN, PBEsol and LDA are each relaxed again in that functional, on its own lattice, and HSE06's are single points on the r²SCAN+rVV10 structures. Energies, gaps and charges are taken on four k-points that include Γ, after a search for lower electronic states, which also tries spin in the main method, and in the others if the gap is narrow. A gap is between the last filled and the first empty level there, a defect's included. The smooth cutoff is centred at 570 eV, or 510 eV in HSE06. The cell's edges are free and its angles held. The polar phase's long axis is a, its polar and spacer layers alternate along b, and its polar axis is c. Space groups are those of the pure oxides. The starting state was tested for a plateau by relaxing its atoms further, towards 0.001 eV/Å, and then its cell if they moved, and any fall of over 0.5 meV per formula unit was kept. The reversed states and any minimum on a route weren't tested so. The cations are in one fixed quasi-random arrangement. Coordinations are Hoppe's effective ones, with their weighted bond lengths. The dopants' and vacancies' sites aren't searched again in the reversed state, so it can differ in energy. Uniform reversal is a climbing elastic band on which the rows of anions along c are held in step, as is the ions' net shift along a and b. The atoms are otherwise free. A barrier is its top over the starting state. That top wasn't tested for a second unstable direction, so a lower way may lie beside it. The polarisation is half the charge that a reversal moves along c, by Berry phases. Those phases, and the images' and the reversed state's energies, are at (¼, ¼, ¼). The steepest slope is the field along c at which the band's own path would run downhill throughout. Nothing is relaxed in a field, so it only estimates the intrinsic coercive field. Real films switch by nuclei and moving walls, at lower fields. The free path holds no atoms, and its barrier depends on the cell's size. It was searched with PET-MAD, on which its way between the saddles rests. The other methods have only the saddle that is highest in the main one.", "known_errors": ["The checks against measurements give mean differences, for r²SCAN+rVV10 unless another method is named. Our marks were set beforehand. A value's is in brackets, and changes between compositions or stresses have to be within 50% of their size, with 80% going the right way.", "The polarisation by the tetragonal route, against spontaneous ones inferred from Y-doped HfO2 films: 12% off on 3 values (mark 20%). This met our marks.", "That polarisation, against √3 times the remanent one of (111) HfO2 films with Ce, Y or Zr: 2.1 times as large on 5 values (mark 20%); the changes are 46% off; 2 of 2 go the right way. This missed our marks. A remanent value counts only the part of a film that is polar and switches.", "The steepest slope of a uniform reversal's energy against its polarisation, on the route where it's least, against the coercive fields along c of (111) HfO2 films with Ce, Y or Zr: 7.7 times as large on 5 values (mark 50%). This missed our marks. Films switch by nuclei and moving walls.", "Barriers have no measured values. Other dopants weren't checked, nor the effects of vacancies or strain.", "VASP's r²SCAN+rVV10 differs by 4% on 22 barriers (of 74 meV per formula unit on average).", "In undoped crystals, on 24 barriers (of 106 meV per formula unit on average), the differences from the RPA are 5% for r²SCAN+rVV10, 7% for r²SCAN, 5% for PBEsol, 9% for LDA and 12% for HSE06.", "The free path is searched twice, the second time harder, and the lower sound one is kept. ", "Our DFT code warns that the Berry phases' mesh is coarse, but 2×2×4 k-points changed 15 polarisations by 0.3% at most.", "Another quasi-random arrangement of the dopants changed 48 uniform barriers by 11% on average, and 37 meV per formula unit at most."], "starting_state": {"r²SCAN+rVV10": {"a_b_c_A": [5.282, 5.051, 5.074], "volume_per_cation_site_A3": 33.84, "by_element": {"Ga": {"coordination": 4.6, "bond_A": 1.958, "bader_charge_e": 2.01}, "Zr": {"coordination": 6.6, "bond_A": 2.14, "bader_charge_e": 2.69}, "O": {"coordination": 3.3, "bond_A": 2.128, "bader_charge_e": -1.34}, "F": {"coordination": 2.7, "bond_A": 2.182, "bader_charge_e": -0.8}}, "mean_anion_shifts_from_fluorite_A": {"tetragonal_along_a": 0.373, "polar_along_c": 0.253, "antipolar_along_c": 0.253}}, "gap_eV": {"r²SCAN+rVV10": 4.45, "HSE06": 5.58}}, "uniform_reversal": {"by the tetragonal structure": {"motion": "The threefold oxygens go back through their fluorite sites, and the same layers end polar.", "barrier_meV_per_formula_unit": {"r²SCAN+rVV10": 36.7, "r²SCAN": 34.6, "PBEsol": 36.8, "LDA": 37.5, "HSE06": 36.0}, "polarisation_uC_per_cm2": {"r²SCAN+rVV10": 44.9, "r²SCAN": 42.4, "PBEsol": 46.0, "LDA": 48.5}, "steepest_slope_as_a_field_there_and_back_MV_per_cm": {"r²SCAN+rVV10": [7.7, 5.0], "r²SCAN": [7.6, 4.4], "PBEsol": [7.9, 5.3], "LDA": [9.2, 6.8]}, "reversed_state's_energy_meV_per_formula_unit": {"r²SCAN+rVV10": 24.8, "r²SCAN": 24.2, "PBEsol": 23.7, "LDA": 25.9}, "r²SCAN+rVV10": {"tetragonal_minimum": "yes", "anions'_mean_travel_against_the_cations_A": 0.501, "effective_charge_of_an_anion_over_that_travel_e": -1.89, "images": {"charge_switched_uC_per_cm2": [0.0, 6.0, 11.7, 17.5, 22.6, 31.8, 41.6, 53.1, 62.3, 71.4, 77.2, 83.5, 89.9], "energy_meV_per_formula_unit": [0.0, 4.1, 13.0, 20.7, 22.6, 16.9, 12.0, 19.0, 31.0, 37.0, 34.8, 28.5, 24.8], "largest_force_left_eV_per_A": 0.04}}, "top": {"r²SCAN+rVV10": {"a_b_c_A": [5.269, 5.077, 5.082], "volume_per_cation_site_A3": 33.99, "by_element": {"Ga": {"coordination": 4.4, "bond_A": 1.946, "bader_charge_e": 2.0}, "Zr": {"coordination": 6.3, "bond_A": 2.129, "bader_charge_e": 2.69}, "O": {"coordination": 3.1, "bond_A": 2.116, "bader_charge_e": -1.34}, "F": {"coordination": 2.8, "bond_A": 2.202, "bader_charge_e": -0.81}}, "mean_anion_shifts_from_fluorite_A": {"tetragonal_along_a": 0.343, "polar_along_c": -0.141, "antipolar_along_c": -0.136}}, "gap_eV": {"r²SCAN+rVV10": 4.55, "HSE06": 5.69}}}, "with the layers changing roles": {"motion": "The spacer layers turn polar as the polar ones turn into spacers. Halfway is the Pbcn structure, or the tetragonal one where the antipolar shift vanishes.", "barrier_meV_per_formula_unit": {"r²SCAN+rVV10": 45.2, "r²SCAN": 42.3, "PBEsol": 45.8, "LDA": 47.1, "HSE06": 43.9}, "polarisation_uC_per_cm2": {"r²SCAN+rVV10": 45.6, "r²SCAN": 42.9, "PBEsol": 46.7, "LDA": 49.4}, "steepest_slope_as_a_field_there_and_back_MV_per_cm": {"r²SCAN+rVV10": [8.7, 4.0], "r²SCAN": [8.5, 3.0], "PBEsol": [8.8, 4.1], "LDA": [9.1, 5.4]}, "reversed_state's_energy_meV_per_formula_unit": {"r²SCAN+rVV10": 35.3, "r²SCAN": 34.6, "PBEsol": 35.4, "LDA": 36.8}, "antipolar_shift_near_halfway_A": {"r²SCAN+rVV10": 0.03, "r²SCAN": 0.02, "PBEsol": 0.03, "LDA": 0.0}, "r²SCAN+rVV10": {"anions'_mean_travel_against_the_cations_A": 0.503, "effective_charge_of_an_anion_over_that_travel_e": -1.91, "images": {"charge_switched_uC_per_cm2": [0.0, 4.3, 8.5, 13.3, 18.8, 26.4, 33.6, 39.4, 48.9, 57.6, 65.0, 72.8, 78.8, 85.1, 91.3], "energy_meV_per_formula_unit": [0.0, 2.3, 8.3, 17.0, 24.2, 24.4, 20.3, 17.8, 21.6, 32.5, 41.9, 45.2, 43.4, 38.3, 35.3], "largest_force_left_eV_per_A": 0.07}}, "top": {"r²SCAN+rVV10": {"a_b_c_A": [5.278, 5.075, 5.083], "volume_per_cation_site_A3": 34.03, "by_element": {"Ga": {"coordination": 4.4, "bond_A": 1.942, "bader_charge_e": 2.0}, "Zr": {"coordination": 6.2, "bond_A": 2.129, "bader_charge_e": 2.69}, "O": {"coordination": 3.1, "bond_A": 2.115, "bader_charge_e": -1.34}, "F": {"coordination": 3.4, "bond_A": 2.249, "bader_charge_e": -0.81}}, "mean_anion_shifts_from_fluorite_A": {"tetragonal_along_a": 0.346, "polar_along_c": -0.146, "antipolar_along_c": 0.139}}, "gap_eV": {"r²SCAN+rVV10": 4.54, "HSE06": 5.67}}}, "across the cation planes": {"motion": "The threefold oxygens go on through a plane of cations, by the Pbcm structure. That moves charge the opposite way to the other two routes.", "barrier_meV_per_formula_unit": {"r²SCAN+rVV10": 117.4, "r²SCAN": 131.4, "PBEsol": 121.8, "LDA": 117.6, "HSE06": 151.4}, "polarisation_uC_per_cm2": {"r²SCAN+rVV10": 70.7, "r²SCAN": 72.4, "PBEsol": 70.1, "LDA": 69.7}, "steepest_slope_as_a_field_there_and_back_MV_per_cm": {"r²SCAN+rVV10": [11.4, 11.4], "r²SCAN": [12.1, 12.1], "PBEsol": [11.7, 11.7], "LDA": [12.6, 12.5]}, "reversed_state's_energy_meV_per_formula_unit": {"r²SCAN+rVV10": 0.2, "r²SCAN": 0.2, "PBEsol": 0.3, "LDA": 0.3}, "r²SCAN+rVV10": {"anions'_mean_travel_against_the_cations_A": 0.763, "effective_charge_of_an_anion_over_that_travel_e": -1.96, "images": {"charge_switched_uC_per_cm2": [0.0, 8.7, 20.7, 35.0, 52.1, 70.6, 89.2, 106.3, 120.7, 132.6, 141.3], "energy_meV_per_formula_unit": [0.0, 8.5, 36.1, 68.0, 101.7, 117.5, 101.8, 68.2, 36.1, 8.7, 0.2], "largest_force_left_eV_per_A": 0.04}}, "top": {"r²SCAN+rVV10": {"a_b_c_A": [5.281, 4.981, 5.005], "volume_per_cation_site_A3": 32.91, "by_element": {"Ga": {"coordination": 5.3, "bond_A": 1.986, "bader_charge_e": 2.01}, "Zr": {"coordination": 6.2, "bond_A": 2.127, "bader_charge_e": 2.68}, "O": {"coordination": 3.1, "bond_A": 2.104, "bader_charge_e": -1.33}, "F": {"coordination": 2.0, "bond_A": 2.17, "bader_charge_e": -0.81}}, "mean_anion_shifts_from_fluorite_A": {"tetragonal_along_a": 0.372, "polar_along_c": 0.625, "antipolar_along_c": 0.625}}, "gap_eV": {"r²SCAN+rVV10": 4.51, "HSE06": 5.55}}}}, "easiest_uniform_route": {"r²SCAN+rVV10": "by the tetragonal structure", "r²SCAN": "by the tetragonal structure", "PBEsol": "by the tetragonal structure", "LDA": "by the tetragonal structure", "HSE06": "by the tetragonal structure"}, "lowest_free_path_found": {"search": "PET-MAD relaxed 14 paths, towards 3 reversed states. The one that was kept, by its r²SCAN+rVV10 top, began as the route by the tetragonal structure, taken as a moving front. It has 2 high summits in PET-MAD, of which r²SCAN+rVV10 refined 1.", "barrier_meV_per_formula_unit": {"r²SCAN+rVV10": 33.8, "r²SCAN": 31.6, "PBEsol": 33.3, "LDA": 34.1, "HSE06": 32.1}, "note": "Its rows of oxygen are in step at its top, as at a saddle of uniform reversal, though a single atom can lead the motion there. That top is lower than the bands above found.", "r²SCAN+rVV10": {"barrier_eV_per_cell": 1.08, "rows_of_oxygen_at_the_top": {"under a fifth of the way": 0, "on their way": 3, "over four fifths of the way": 5}}, "top": {"r²SCAN+rVV10": {"a_b_c_A": [5.273, 5.077, 5.083], "volume_per_cation_site_A3": 34.01, "by_element": {"Ga": {"coordination": 4.2, "bond_A": 1.927, "bader_charge_e": 2.0}, "Zr": {"coordination": 6.3, "bond_A": 2.131, "bader_charge_e": 2.69}, "O": {"coordination": 3.1, "bond_A": 2.117, "bader_charge_e": -1.34}, "F": {"coordination": 2.8, "bond_A": 2.206, "bader_charge_e": -0.81}}, "mean_anion_shifts_from_fluorite_A": {"tetragonal_along_a": 0.35, "polar_along_c": -0.158, "antipolar_along_c": -0.153}}, "gap_eV": {"r²SCAN+rVV10": 4.46, "HSE06": 5.6}}}, "changes": {"from": "ZrO2, stress-free", "the barrier to uniform reversal by the tetragonal structure, in meV per formula unit": {"r²SCAN+rVV10": -5.5, "r²SCAN": -6.2, "PBEsol": -4.7, "LDA": -1.5, "HSE06": -5.1, "methods_agree_on_the_sign": "too close to tell"}, "the barrier to uniform reversal with the layers changing roles, in meV per formula unit": "Not compared, as the two cases' bands pass by different structures halfway.", "the barrier to uniform reversal across the cation planes, in meV per formula unit": {"r²SCAN+rVV10": -11.7, "r²SCAN": -11.0, "PBEsol": -13.0, "LDA": -13.1, "HSE06": -12.4, "methods_agree_on_the_sign": "yes"}, "the barrier on the lowest free path found, in meV per formula unit": {"r²SCAN+rVV10": -8.4, "r²SCAN": -9.2, "PBEsol": -8.3, "LDA": -4.2, "HSE06": -8.8, "methods_agree_on_the_sign": "yes"}, "the polarisation that reverses by the tetragonal structure, in μC/cm²": {"r²SCAN+rVV10": -8.8, "r²SCAN": -9.3, "PBEsol": -8.5, "LDA": -7.9, "methods_agree_on_the_sign": "yes"}, "the polarisation that reverses across the cation planes, in μC/cm²": {"r²SCAN+rVV10": 4.2, "r²SCAN": 4.6, "PBEsol": 3.9, "LDA": 3.6, "methods_agree_on_the_sign": "yes"}}, "r²SCAN+rVV10_structure_at_the_top_by_the_tetragonal_structure": {"cell_A": [[10.537, 0.0, 0.0], [0.0, 10.154, 0.0], [0.0, 0.0, 10.164]], "fractional_positions": {"Ga": "0.9927 0.9968 0.0228; 0.2590 0.4982 0.2742", "Zr": "0.9939 0.0046 0.5284; 0.0031 0.2384 0.2781; 0.0148 0.2397 0.7831; 0.9839 0.5141 0.0198; 0.9904 0.5026 0.5230; 0.0041 0.7531 0.2729; 0.0024 0.7472 0.7699; 0.2594 0.0052 0.2732; 0.2666 0.0144 0.7700; 0.2521 0.2446 0.0276; 0.2420 0.2586 0.5141; 0.2560 0.5051 0.7779; 0.2424 0.7364 0.0411; 0.2387 0.7432 0.5198; 0.4956 0.0020 0.0254; 0.4892 0.0018 0.5271; 0.5113 0.2431 0.2795; 0.5133 0.2453 0.7788; 0.4894 0.5046 0.0283; 0.4846 0.5005 0.5254; 0.5074 0.7424 0.2780; 0.5077 0.7445 0.7753; 0.7614 0.9983 0.2738; 0.7646 0.0060 0.7791; 0.7451 0.2425 0.0254; 0.7405 0.2438 0.5270; 0.7573 0.5009 0.2770; 0.7573 0.5032 0.7746; 0.7383 0.7445 0.0296; 0.7383 0.7442 0.5278", "O": "0.1593 0.1417 0.1682; 0.1028 0.1250 0.4075; 0.1494 0.1243 0.6539; 0.1102 0.1041 0.9128; 0.1597 0.3742 0.3676; 0.0818 0.3592 0.6248; 0.1661 0.3567 0.8789; 0.1457 0.6087 0.1652; 0.0871 0.6401 0.4164; 0.1435 0.6198 0.6569; 0.1029 0.6269 0.9077; 0.0869 0.8631 0.1136; 0.1627 0.8658 0.3712; 0.0868 0.8627 0.6282; 0.4028 0.1361 0.1461; 0.3544 0.1271 0.4009; 0.3975 0.1347 0.6513; 0.3622 0.1388 0.8983; 0.3255 0.4022 0.1282; 0.4099 0.3734 0.3862; 0.3296 0.3958 0.6269; 0.4167 0.3927 0.8748; 0.3971 0.6455 0.1410; 0.3419 0.6186 0.3909; 0.3924 0.6381 0.6443; 0.3516 0.6376 0.8976; 0.3340 0.8967 0.1203; 0.4123 0.8815 0.3795; 0.3310 0.8944 0.6234; 0.4216 0.8972 0.8699; 0.6524 0.1132 0.1479; 0.6055 0.1096 0.3986; 0.6473 0.1121 0.6493; 0.6106 0.1130 0.8990; 0.5811 0.3551 0.1226; 0.6650 0.3540 0.3726; 0.5805 0.3540 0.6219; 0.6688 0.3559 0.8730; 0.6429 0.6108 0.1485; 0.5980 0.6104 0.3985; 0.6419 0.6126 0.6484; 0.6029 0.6137 0.8980; 0.5847 0.8564 0.1249; 0.6665 0.8530 0.3719; 0.5822 0.8541 0.6211; 0.6722 0.8555 0.8725; 0.9097 0.1201 0.1400; 0.8549 0.1386 0.3919; 0.8979 0.1357 0.6462; 0.8572 0.1461 0.8904; 0.8382 0.3853 0.1269; 0.9147 0.3929 0.3721; 0.8281 0.3947 0.6201; 0.9200 0.3982 0.8700; 0.8919 0.6318 0.1488; 0.8460 0.6349 0.3966; 0.8920 0.6341 0.6493; 0.8544 0.6361 0.8996; 0.8368 0.8797 0.1309; 0.9156 0.8960 0.3778; 0.8368 0.8880 0.6284; 0.9291 0.9010 0.8758", "F": "0.0761 0.3568 0.1143; 0.1814 0.8497 0.8646"}}, "run_times": ["tighter r²SCAN+rVV10 relaxations of the phases in our DFT code, 12 runs (96 atoms): 41 to 233 s each on 8 vCPUs (AMD EPYC, Intel Xeon).", "one route's r²SCAN+rVV10 relaxations and elastic bands in our DFT code, with starts and steps from PET-MAD, 4 runs (96 atoms): 761 to 3,275 s each on 8 vCPUs (AMD EPYC, Intel Xeon).", "a search for paths with PET-MAD, and its r²SCAN+rVV10 saddles in our DFT code, 2 runs (96 atoms): 1,296 to 1,640 s each on 16 vCPUs (Intel Xeon).", "r²SCAN+rVV10 single points in our DFT code, with a search for lower electronic states and Bader charges (96 atoms): 2,043 s on 8 vCPUs (Intel Xeon).", "the phases, bands and saddle relaxed again in r²SCAN, in our DFT code, with steps from PET-MAD (96 atoms): 1,594 s on 8 vCPUs (Intel Xeon).", "tighter r²SCAN relaxations of the phases in our DFT code (96 atoms): 318 s on 8 vCPUs (Intel Xeon).", "r²SCAN single points in our DFT code, with a search for lower electronic states (96 atoms): 517 s on 8 vCPUs (AMD EPYC).", "the phases, bands and saddle relaxed again in PBEsol, in our DFT code, with steps from PET-MAD (96 atoms): 1,363 s on 8 vCPUs (Intel Xeon).", "tighter PBEsol relaxations of the phases in our DFT code (96 atoms): 159 s on 8 vCPUs (Intel Xeon).", "PBEsol single points in our DFT code, with a search for lower electronic states (96 atoms): 267 s on 8 vCPUs (Intel Xeon).", "the phases, bands and saddle relaxed again in LDA, in our DFT code, with steps from PET-MAD (96 atoms): 1,255 s on 8 vCPUs (Intel Xeon).", "tighter LDA relaxations of the phases in our DFT code (96 atoms): 183 s on 8 vCPUs (Intel Xeon).", "LDA single points in our DFT code, with a search for lower electronic states (96 atoms): 188 s on 8 vCPUs (Intel Xeon).", "HSE06 single points in our DFT code, with a search for lower electronic states (96 atoms): 2,020 s on 16 vCPUs (Intel Xeon).", "r²SCAN+rVV10 single points in our DFT code, with a search for lower electronic states and Berry phases (96 atoms): 1,905 s on 16 vCPUs (Intel Xeon).", "r²SCAN single points in our DFT code, with a search for lower electronic states and Berry phases (96 atoms): 2,368 s on 8 vCPUs (Intel Xeon).", "PBEsol single points in our DFT code, with a search for lower electronic states and Berry phases (96 atoms): 535 s on 8 vCPUs (Intel Xeon).", "LDA single points in our DFT code, with a search for lower electronic states and Berry phases (96 atoms): 441 s on 8 vCPUs (Intel Xeon).", "r²SCAN+rVV10 single points in our DFT code, with a search for lower electronic states, 2 runs (96 atoms): 119 to 130 s each on 16 vCPUs (Intel Xeon)."]}